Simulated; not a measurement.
{"material": "monolayer GaS on Ag(100)", "family": "contacts to monolayer semiconductors", "design": {"channel": "GaS", "contact": "Ag", "face": "(100)"}, "system": "monolayer GaS on Ag(100)", "channel": "GaS", "contact": "Ag", "contact_structure": "fcc", "contact_face": "(100)", "method": "One unstrained sheet on a slab of the contact, relaxed in r²SCAN+rVV10 by our DFT code, with 0.1 eV of Gaussian smearing, from a structure that the learned potential PET-MAD had chosen and relaxed. The free sheet's HSE06 band edges, with spin–orbit shifts from r²SCAN in VASP, are placed by the electrostatic potential at the sheet's innermost atoms. The values are the cells' weighted mean.", "check_against_measurements": {"summary": "Against published spectra of 18 monolayers on clean conductors (such as those of Bruix et al.), hole barriers were 0.20 eV off (root mean square, and 0.64 at worst), and the change from one channel to another 0.13 eV off, while three monolayer transistors' electron barriers (Xing et al. and Liu et al.) were 0.16 to 0.63 eV under the calculated ones. The change from one contact to another is much less sure: in those spectra it was 0.23 eV off, no better than predicting no change (0.20), and in devices, mostly of thicker flakes that were calculated as one sheet, it was 0.34 eV off against 0.42, a gain that rests on one laboratory's series, with only 5 of 14 large calculated changes measured at half their size or more. One more measured contact gave no result, as its relaxation didn't settle. A later comparison, with one spectrum each of MoSSe, WSSe, PtTe₂, phosphorene, arsenene and PbI₂ (such as that of Sakano et al.), was worse: their hole barriers were 0.38 eV off (0.73 for phosphorene), and a change of channel 0.41 eV, against 0.73 for predicting none. Beyond those, only the dichalcogenides of Mo and W, PtSe₂, InSe and GaSe were compared. The other properties, the metallic compounds and most of the other contacts weren't.", "properties": {"electron barrier": {"bar": "missed, with an error of 0.23 eV in a change of contact in spectra, against 0.20 for predicting no change, though it met the bar in devices and, over all the spectra, for a change of channel", "least_change_taken_as_resolved": "0.45 eV"}, "hole barrier": {"bar": "missed, with an error of 0.23 eV in a change of contact in spectra, against 0.20 for predicting no change, though it met the bar in devices and, over all the spectra, for a change of channel", "least_change_taken_as_resolved": "0.45 eV"}}, "failed": {"a barrier's change between two contacts, against spectra": "an error in a change of 0.23 eV, against a bar of 0.40 and 0.20 for predicting no change, though it beat that against devices"}}, "limits": "This is an ideal, clean and static contact to an undoped sheet, unlike a metal that is evaporated straight onto one. The free sheet's edges are moved rigidly, which leaves out the contact's screening of the gap and the mixing of their states. Barriers read from transistors can be far lower. Only pure Fe, Co and Ni have spin, and no charge density wave is looked for, though a contact's free top layer can relax into one. The sheet can shift one thin slab's work function by up to about 0.3 eV.", "definitions": "The electron barrier is the sheet's conduction edge less the Fermi level, and the hole barrier the Fermi level less its valence edge. The spacing is between the two facing planes of atoms. The work of separation parts the two without letting either relax.", "free_sheet": {"structure": "GaSe type", "lattice_A": [3.576, 3.576], "ionisation_energy_eV": 6.808, "electron_affinity_eV": 3.534}, "values": {"electron_barrier_eV": 0.423, "hole_barrier_eV": 2.852, "work_function_of_slab_underside_eV": 4.309, "vacuum_level_change_on_adding_sheet_eV": -0.332, "rigid_work_of_separation_J_per_m2": 0.472, "spacing_between_outer_planes_A": 2.773}, "cells": [{"contact_thickness": "5 planes", "contact_strains": [0.0192, -0.0192], "area_A2": 166.11, "weight": 0.5, "values": {"electron_barrier_eV": 0.392, "hole_barrier_eV": 2.883, "work_function_of_slab_underside_eV": 4.283, "vacuum_level_change_on_adding_sheet_eV": -0.341, "rigid_work_of_separation_J_per_m2": 0.465, "spacing_between_outer_planes_A": 2.787}, "largest_force_eV_per_A": 0.01, "structure_from_learned_potential": {"cell_A": [[-3.576, 12.387, 0.0], [-12.516, -3.097, 0.0], [0.0, 0.0, 29.602]], "symbols": ["Ga", "Ga", "S", "S", "Ga", "Ga", "S", "S", "Ga", "Ga", "S", "S", "Ga", "Ga", "S", "S", "Ga", "Ga", "S", "S", "Ga", "Ga", "S", "S", "Ga", "Ga", "S", "S", "Ga", "Ga", "S", "S", "Ga", "Ga", "S", "S", "Ga", "Ga", "S", "S", "Ga", "Ga", "S", "S", "Ga", "Ga", "S", "S", "Ga", "Ga", "S", "S", "Ga", "Ga", "S", "S", "Ga", "Ga", "S", "S", "Ag", "Ag", "Ag", "Ag", "Ag", "Ag", "Ag", "Ag", "Ag", "Ag", "Ag", "Ag", "Ag", "Ag", "Ag", "Ag", "Ag", "Ag", "Ag", "Ag", "Ag", "Ag", "Ag", "Ag", "Ag", "Ag", "Ag", "Ag", "Ag", "Ag", "Ag", "Ag", "Ag", "Ag", "Ag", "Ag", "Ag", "Ag", "Ag", "Ag", "Ag", "Ag", "Ag", "Ag", "Ag", "Ag", "Ag", "Ag", "Ag", "Ag", "Ag", "Ag", "Ag", "Ag", "Ag", "Ag", "Ag", "Ag", "Ag", "Ag", "Ag", "Ag", "Ag", "Ag", "Ag", "Ag", "Ag", "Ag", "Ag", "Ag", "Ag", "Ag", "Ag", "Ag", "Ag", "Ag", "Ag", "Ag", "Ag", "Ag", "Ag", "Ag", "Ag", "Ag", "Ag", "Ag", "Ag", "Ag", "Ag", "Ag", "Ag", "Ag", "Ag", "Ag", "Ag", "Ag", "Ag", "Ag", "Ag", "Ag"], "positions_A": [[-14.263, 10.616, 21.511], [-14.266, 10.62, 19.049], [-14.268, 12.688, 22.572], [-14.277, 12.67, 17.906], [-16.055, 13.721, 21.496], [-16.058, 13.72, 19.025], [-16.049, 15.782, 22.578], [-16.051, 15.799, 17.916], [-17.834, 16.825, 21.509], [-17.833, 16.813, 19.054], [-17.835, 18.882, 22.602], [-17.83, 18.896, 17.949], [-10.686, 10.621, 21.508], [-10.688, 10.62, 19.047], [-10.695, 12.688, 22.578], [-10.712, 12.681, 17.92], [-12.481, 13.721, 21.498], [-12.497, 13.716, 19.033], [-12.472, 15.782, 22.578], [-12.484, 15.786, 17.908], [-14.26, 16.819, 21.507], [-14.257, 16.812, 19.052], [-14.252, 18.881, 22.592], [-14.245, 18.884, 17.941], [-16.045, 19.908, 21.526], [-16.037, 19.906, 19.07], [-16.05, 21.98, 22.588], [-16.045, 21.962, 17.944], [-7.11, 10.621, 21.515], [-7.117, 10.612, 19.056], [-7.12, 12.689, 22.585], [-7.137, 12.68, 17.948], [-8.907, 13.718, 21.506], [-8.926, 13.719, 19.046], [-8.9, 15.785, 22.576], [-8.905, 15.77, 17.905], [-10.687, 16.813, 21.498], [-10.682, 16.811, 19.033], [-10.681, 18.879, 22.574], [-10.663, 18.878, 17.913], [-12.469, 19.914, 21.507], [-12.453, 19.913, 19.043], [-12.477, 21.978, 22.586], [-12.468, 21.978, 17.92], [-3.532, 10.62, 21.524], [-3.536, 10.612, 19.067], [-3.538, 12.691, 22.589], [-3.545, 12.674, 17.956], [-5.329, 13.715, 21.513], [-5.339, 13.717, 19.054], [-5.326, 15.786, 22.575], [-5.329, 15.762, 17.907], [-7.114, 16.815, 21.498], [-7.109, 16.814, 19.026], [-7.11, 18.879, 22.573], [-7.094, 18.888, 17.913], [-8.894, 19.921, 21.504], [-8.885, 19.913, 19.038], [-8.9, 21.978, 22.595], [-8.895, 21.993, 17.928], [-5.703, 10.514, 15.234], [-3.761, 8.34, 15.214], [-1.79, 6.182, 15.224], [-7.88, 8.669, 15.225], [-5.932, 6.504, 15.231], [-3.948, 4.358, 15.202], [-1.963, 2.199, 15.227], [0.006, 0.014, 15.248], [-11.992, 8.996, 15.238], [-10.042, 6.815, 15.241], [-8.066, 4.647, 15.216], [-6.061, 2.486, 15.226], [-4.08, 0.31, 15.246], [-14.132, 7.111, 15.243], [-12.16, 4.933, 15.22], [-10.171, 2.772, 15.226], [-8.18, 0.614, 15.232], [-6.231, -1.549, 15.214], [-12.322, 0.939, 15.203], [-10.357, -1.211, 15.214], [-2.056, 0.155, 13.202], [-3.665, 10.374, 13.202], [-14.214, 5.11, 13.202], [-7.778, 10.684, 13.202], [-5.811, 8.516, 13.202], [-3.844, 6.348, 13.202], [-1.877, 4.181, 13.202], [-12.426, -1.084, 13.202], [-8.314, -1.394, 13.202], [-9.923, 8.826, 13.202], [-7.956, 6.658, 13.202], [-5.99, 4.49, 13.202], [-4.023, 2.323, 13.202], [-14.036, 9.136, 13.202], [-12.069, 6.968, 13.202], [-10.102, 4.8, 13.202], [-8.135, 2.632, 13.202], [-6.168, 0.464, 13.202], [-12.248, 2.942, 13.202], [-10.281, 0.774, 13.202], [-1.967, 2.168, 11.115], [0.0, 0.0, 11.115], [-14.125, 7.123, 11.115], [-4.112, 0.31, 11.115], [-5.722, 10.529, 11.115], [-3.755, 8.362, 11.115], [-1.788, 6.194, 11.115], [-12.337, 0.929, 11.115], [-8.225, 0.619, 11.115], [-6.258, -1.548, 11.115], [-7.867, 8.671, 11.115], [-5.9, 6.503, 11.115], [-3.934, 4.336, 11.115], [-10.37, -1.239, 11.115], [-11.979, 8.981, 11.115], [-10.013, 6.813, 11.115], [-8.046, 4.645, 11.115], [-6.079, 2.478, 11.115], [-12.158, 4.955, 11.115], [-10.191, 2.787, 11.115], [-1.877, 4.181, 9.03], [-12.426, -1.084, 9.03], [-14.036, 9.136, 9.03], [-4.023, 2.323, 9.03], [-2.056, 0.155, 9.03], [-3.665, 10.374, 9.03], [-14.214, 5.11, 9.03], [-12.248, 2.942, 9.03], [-8.135, 2.632, 9.03], [-6.168, 0.464, 9.03], [-7.778, 10.684, 9.03], [-5.811, 8.516, 9.03], [-3.844, 6.348, 9.03], [-10.281, 0.774, 9.03], [-8.314, -1.394, 9.03], [-9.923, 8.826, 9.03], [-7.956, 6.658, 9.03], [-5.99, 4.49, 9.03], [-12.069, 6.968, 9.03], [-10.102, 4.8, 9.03], [-14.304, 3.097, 7.0], [-12.337, 0.929, 7.0], [-10.37, -1.239, 7.0], [-3.934, 4.336, 7.0], [-1.967, 2.168, 7.0], [0.0, 0.0, 7.0], [-14.125, 7.123, 7.0], [-12.158, 4.955, 7.0], [-8.046, 4.645, 7.0], [-6.079, 2.478, 7.0], [-4.112, 0.31, 7.0], [-5.722, 10.529, 7.0], [-3.755, 8.362, 7.0], [-10.191, 2.787, 7.0], [-8.225, 0.619, 7.0], [-6.258, -1.548, 7.0], [-7.867, 8.671, 7.0], [-5.9, 6.503, 7.0], [-11.979, 8.981, 7.0], [-10.013, 6.813, 7.0]]}, "structure_after_dft": {"cell_A": [[-3.576, 12.387, 0.0], [-12.516, -3.097, 0.0], [0.0, 0.0, 29.602]], "symbols": ["Ga", "Ga", "S", "S", "Ga", "Ga", "S", "S", "Ga", "Ga", "S", "S", "Ga", "Ga", "S", "S", "Ga", "Ga", "S", "S", "Ga", "Ga", "S", "S", "Ga", "Ga", "S", "S", "Ga", "Ga", "S", "S", "Ga", "Ga", "S", "S", "Ga", "Ga", "S", "S", "Ga", "Ga", "S", "S", "Ga", "Ga", "S", "S", "Ga", "Ga", "S", "S", "Ga", "Ga", "S", "S", "Ga", "Ga", "S", "S", "Ag", "Ag", "Ag", "Ag", "Ag", "Ag", "Ag", "Ag", "Ag", "Ag", "Ag", "Ag", "Ag", "Ag", "Ag", "Ag", "Ag", "Ag", "Ag", "Ag", "Ag", "Ag", "Ag", "Ag", "Ag", "Ag", "Ag", "Ag", "Ag", "Ag", "Ag", "Ag", "Ag", "Ag", "Ag", "Ag", "Ag", "Ag", "Ag", "Ag", "Ag", "Ag", "Ag", "Ag", "Ag", "Ag", "Ag", "Ag", "Ag", "Ag", "Ag", "Ag", "Ag", "Ag", "Ag", "Ag", "Ag", "Ag", "Ag", "Ag", "Ag", "Ag", "Ag", "Ag", "Ag", "Ag", "Ag", "Ag", "Ag", "Ag", "Ag", "Ag", "Ag", "Ag", "Ag", "Ag", "Ag", "Ag", "Ag", "Ag", "Ag", "Ag", "Ag", "Ag", "Ag", "Ag", "Ag", "Ag", "Ag", "Ag", "Ag", "Ag", "Ag", "Ag", "Ag", "Ag", "Ag", "Ag", "Ag", "Ag"], "positions_A": [[-14.263, 10.619, 21.487], [-14.264, 10.61, 19.049], [-14.269, 12.686, 22.559], [-14.271, 12.675, 17.96], [-16.055, 13.722, 21.485], [-16.057, 13.716, 19.049], [-16.049, 15.785, 22.562], [-16.052, 15.793, 17.961], [-17.834, 16.824, 21.491], [-17.834, 16.822, 19.059], [-17.834, 18.886, 22.568], [-17.835, 18.892, 17.958], [-10.686, 10.624, 21.493], [-10.689, 10.616, 19.056], [-10.693, 12.688, 22.566], [-10.709, 12.683, 17.961], [-12.481, 13.722, 21.492], [-12.489, 13.717, 19.059], [-12.475, 15.786, 22.567], [-12.483, 15.785, 17.96], [-14.261, 16.821, 21.492], [-14.262, 16.819, 19.059], [-14.256, 18.884, 22.567], [-14.246, 18.883, 17.958], [-16.044, 19.913, 21.492], [-16.041, 19.908, 19.057], [-16.05, 21.979, 22.564], [-16.042, 21.963, 17.954], [-7.11, 10.627, 21.496], [-7.117, 10.621, 19.063], [-7.115, 12.692, 22.568], [-7.135, 12.682, 17.958], [-8.906, 13.72, 21.493], [-8.918, 13.714, 19.058], [-8.898, 15.786, 22.564], [-8.909, 15.772, 17.956], [-10.687, 16.817, 21.492], [-10.688, 16.814, 19.056], [-10.679, 18.882, 22.566], [-10.668, 18.879, 17.959], [-12.466, 19.914, 21.494], [-12.461, 19.912, 19.057], [-12.473, 21.98, 22.567], [-12.469, 21.976, 17.959], [-3.532, 10.625, 21.494], [-3.536, 10.619, 19.06], [-3.537, 12.691, 22.563], [-3.542, 12.675, 17.955], [-5.328, 13.717, 21.488], [-5.335, 13.709, 19.051], [-5.326, 15.784, 22.557], [-5.329, 15.767, 17.955], [-7.113, 16.817, 21.483], [-7.116, 16.811, 19.047], [-7.106, 18.882, 22.559], [-7.101, 18.886, 17.964], [-8.894, 19.92, 21.491], [-8.891, 19.919, 19.057], [-8.896, 21.982, 22.568], [-8.902, 21.991, 17.959], [-5.706, 10.507, 15.181], [-3.757, 8.342, 15.156], [-1.791, 6.185, 15.166], [-7.88, 8.672, 15.166], [-5.924, 6.502, 15.178], [-3.944, 4.348, 15.153], [-1.967, 2.196, 15.168], [0.001, 0.011, 15.195], [-11.995, 8.998, 15.187], [-10.037, 6.808, 15.19], [-8.059, 4.644, 15.161], [-6.071, 2.489, 15.172], [-4.088, 0.306, 15.194], [-14.129, 7.104, 15.192], [-12.163, 4.935, 15.162], [-10.18, 2.78, 15.168], [-8.196, 0.614, 15.177], [-6.243, -1.55, 15.158], [-12.329, 0.936, 15.155], [-10.368, -1.216, 15.155], [-2.056, 0.155, 13.163], [-3.665, 10.374, 13.163], [-14.214, 5.11, 13.163], [-7.778, 10.684, 13.163], [-5.811, 8.516, 13.163], [-3.844, 6.348, 13.163], [-1.877, 4.181, 13.163], [-12.426, -1.084, 13.163], [-8.314, -1.394, 13.163], [-9.923, 8.826, 13.163], [-7.956, 6.658, 13.163], [-5.99, 4.49, 13.163], [-4.023, 2.323, 13.163], [-14.036, 9.136, 13.163], [-12.069, 6.968, 13.163], [-10.102, 4.8, 13.163], [-8.135, 2.632, 13.163], [-6.168, 0.464, 13.163], [-12.248, 2.942, 13.163], [-10.281, 0.774, 13.163], [-1.967, 2.168, 11.111], [0.0, 0.0, 11.111], [-14.125, 7.123, 11.111], [-4.112, 0.31, 11.111], [-5.722, 10.529, 11.111], [-3.755, 8.362, 11.111], [-1.788, 6.194, 11.111], [-12.337, 0.929, 11.111], [-8.225, 0.619, 11.111], [-6.258, -1.548, 11.111], [-7.867, 8.671, 11.111], [-5.9, 6.503, 11.111], [-3.934, 4.336, 11.111], [-10.37, -1.239, 11.111], [-11.979, 8.981, 11.111], [-10.013, 6.813, 11.111], [-8.046, 4.645, 11.111], [-6.079, 2.478, 11.111], [-12.158, 4.955, 11.111], [-10.191, 2.787, 11.111], [-1.877, 4.181, 9.063], [-12.426, -1.084, 9.063], [-14.036, 9.136, 9.063], [-4.023, 2.323, 9.063], [-2.056, 0.155, 9.063], [-3.665, 10.374, 9.063], [-14.214, 5.11, 9.063], [-12.248, 2.942, 9.063], [-8.135, 2.632, 9.063], [-6.168, 0.464, 9.063], [-7.778, 10.684, 9.063], [-5.811, 8.516, 9.063], [-3.844, 6.348, 9.063], [-10.281, 0.774, 9.063], [-8.314, -1.394, 9.063], [-9.923, 8.826, 9.063], [-7.956, 6.658, 9.063], [-5.99, 4.49, 9.063], [-12.069, 6.968, 9.063], [-10.102, 4.8, 9.063], [-14.304, 3.097, 7.057], [-12.337, 0.929, 7.057], [-10.37, -1.239, 7.057], [-3.934, 4.336, 7.057], [-1.967, 2.168, 7.057], [0.0, 0.0, 7.057], [-14.125, 7.123, 7.057], [-12.158, 4.955, 7.057], [-8.046, 4.645, 7.057], [-6.079, 2.478, 7.057], [-4.112, 0.31, 7.057], [-5.722, 10.529, 7.057], [-3.755, 8.362, 7.057], [-10.191, 2.787, 7.057], [-8.225, 0.619, 7.057], [-6.258, -1.548, 7.057], [-7.867, 8.671, 7.057], [-5.9, 6.503, 7.057], [-11.979, 8.981, 7.057], [-10.013, 6.813, 7.057]]}}, {"contact_thickness": "6 planes", "contact_strains": [0.0192, -0.0192], "area_A2": 166.11, "weight": 0.5, "values": {"electron_barrier_eV": 0.454, "hole_barrier_eV": 2.821, "work_function_of_slab_underside_eV": 4.334, "vacuum_level_change_on_adding_sheet_eV": -0.323, "rigid_work_of_separation_J_per_m2": 0.479, "spacing_between_outer_planes_A": 2.76}, "largest_force_eV_per_A": 0.029, "structure_from_learned_potential": {"cell_A": [[-3.576, 12.387, 0.0], [-12.516, -3.097, 0.0], [0.0, 0.0, 31.684]], "symbols": ["Ga", "Ga", "S", "S", "Ga", "Ga", "S", "S", "Ga", "Ga", "S", "S", "Ga", "Ga", "S", "S", "Ga", "Ga", "S", "S", "Ga", "Ga", "S", "S", "Ga", "Ga", "S", "S", "Ga", "Ga", "S", "S", "Ga", "Ga", "S", "S", "Ga", "Ga", "S", "S", "Ga", "Ga", "S", "S", "Ga", "Ga", "S", "S", "Ga", "Ga", "S", "S", "Ga", "Ga", "S", "S", "Ga", "Ga", "S", "S", "Ag", "Ag", "Ag", "Ag", "Ag", "Ag", "Ag", "Ag", "Ag", "Ag", "Ag", "Ag", "Ag", "Ag", "Ag", "Ag", "Ag", "Ag", "Ag", "Ag", "Ag", "Ag", "Ag", "Ag", "Ag", "Ag", "Ag", "Ag", "Ag", "Ag", "Ag", "Ag", "Ag", "Ag", "Ag", "Ag", "Ag", "Ag", "Ag", "Ag", "Ag", "Ag", "Ag", "Ag", "Ag", "Ag", "Ag", "Ag", "Ag", "Ag", "Ag", "Ag", "Ag", "Ag", "Ag", "Ag", "Ag", "Ag", "Ag", "Ag", "Ag", "Ag", "Ag", "Ag", "Ag", "Ag", "Ag", "Ag", "Ag", "Ag", "Ag", "Ag", "Ag", "Ag", "Ag", "Ag", "Ag", "Ag", "Ag", "Ag", "Ag", "Ag", "Ag", "Ag", "Ag", "Ag", "Ag", "Ag", "Ag", "Ag", "Ag", "Ag", "Ag", "Ag", "Ag", "Ag", "Ag", "Ag", "Ag", "Ag", "Ag", "Ag", "Ag", "Ag", "Ag", "Ag", "Ag", "Ag", "Ag", "Ag", "Ag", "Ag", "Ag", "Ag", "Ag", "Ag", "Ag", "Ag", "Ag", "Ag"], "positions_A": [[-14.257, 10.625, 23.592], [-14.26, 10.629, 21.131], [-14.262, 12.697, 24.654], [-14.271, 12.679, 19.988], [-16.048, 13.73, 23.577], [-16.052, 13.728, 21.106], [-16.041, 15.79, 24.66], [-16.045, 15.807, 19.998], [-17.826, 16.832, 23.591], [-17.826, 16.823, 21.138], [-17.83, 18.889, 24.684], [-17.824, 18.904, 20.03], [-10.679, 10.629, 23.591], [-10.682, 10.629, 21.128], [-10.689, 12.696, 24.662], [-10.705, 12.691, 20.001], [-12.474, 13.73, 23.583], [-12.49, 13.724, 21.117], [-12.468, 15.791, 24.662], [-12.476, 15.794, 19.991], [-14.253, 16.826, 23.587], [-14.249, 16.819, 21.134], [-14.247, 18.888, 24.673], [-14.238, 18.892, 20.024], [-16.039, 19.915, 23.606], [-16.031, 19.915, 21.152], [-16.043, 21.988, 24.668], [-16.039, 21.971, 20.025], [-7.103, 10.63, 23.598], [-7.109, 10.622, 21.139], [-7.111, 12.698, 24.669], [-7.131, 12.689, 20.031], [-8.9, 13.727, 23.592], [-8.919, 13.726, 21.131], [-8.893, 15.794, 24.661], [-8.898, 15.779, 19.992], [-10.682, 16.822, 23.585], [-10.675, 16.821, 21.118], [-10.675, 18.888, 24.661], [-10.655, 18.887, 19.998], [-12.462, 19.92, 23.591], [-12.446, 19.922, 21.127], [-12.469, 21.985, 24.667], [-12.461, 21.986, 20.004], [-3.526, 10.626, 23.605], [-3.53, 10.62, 21.148], [-3.531, 12.698, 24.67], [-3.538, 12.682, 20.038], [-5.321, 13.723, 23.595], [-5.332, 13.725, 21.136], [-5.318, 15.795, 24.656], [-5.323, 15.771, 19.991], [-7.107, 16.823, 23.582], [-7.102, 16.824, 21.112], [-7.101, 18.888, 24.657], [-7.087, 18.897, 19.997], [-8.888, 19.929, 23.592], [-8.878, 19.922, 21.124], [-8.894, 21.987, 24.679], [-8.89, 22.0, 20.008], [-5.703, 10.515, 17.316], [-3.76, 8.34, 17.296], [-1.79, 6.183, 17.306], [-7.879, 8.67, 17.307], [-5.933, 6.504, 17.315], [-3.95, 4.358, 17.286], [-1.964, 2.2, 17.31], [0.006, 0.014, 17.33], [-11.993, 8.997, 17.321], [-10.042, 6.816, 17.324], [-8.066, 4.647, 17.299], [-6.062, 2.486, 17.309], [-4.08, 0.309, 17.329], [-14.131, 7.111, 17.325], [-12.16, 4.934, 17.301], [-10.17, 2.771, 17.307], [-8.18, 0.613, 17.315], [-6.231, -1.549, 17.297], [-12.324, 0.939, 17.286], [-10.358, -1.212, 17.296], [-2.056, 0.155, 15.284], [-3.665, 10.374, 15.284], [-14.214, 5.11, 15.284], [-7.778, 10.684, 15.284], [-5.811, 8.516, 15.284], [-3.844, 6.348, 15.284], [-1.877, 4.181, 15.284], [-12.426, -1.084, 15.284], [-8.314, -1.394, 15.284], [-9.923, 8.826, 15.284], [-7.956, 6.658, 15.284], [-5.99, 4.49, 15.284], [-4.023, 2.323, 15.284], [-14.036, 9.136, 15.284], [-12.069, 6.968, 15.284], [-10.102, 4.8, 15.284], [-8.135, 2.632, 15.284], [-6.168, 0.464, 15.284], [-12.248, 2.942, 15.284], [-10.281, 0.774, 15.284], [-1.967, 2.168, 13.198], [0.0, 0.0, 13.198], [-14.125, 7.123, 13.198], [-4.112, 0.31, 13.198], [-5.722, 10.529, 13.198], [-3.755, 8.362, 13.198], [-1.788, 6.194, 13.198], [-12.337, 0.929, 13.198], [-8.225, 0.619, 13.198], [-6.258, -1.548, 13.198], [-7.867, 8.671, 13.198], [-5.9, 6.503, 13.198], [-3.934, 4.336, 13.198], [-10.37, -1.239, 13.198], [-11.979, 8.981, 13.198], [-10.013, 6.813, 13.198], [-8.046, 4.645, 13.198], [-6.079, 2.478, 13.198], [-12.158, 4.955, 13.198], [-10.191, 2.787, 13.198], [-1.877, 4.181, 11.117], [-12.426, -1.084, 11.117], [-14.036, 9.136, 11.117], [-4.023, 2.323, 11.117], [-2.056, 0.155, 11.117], [-3.665, 10.374, 11.117], [-14.214, 5.11, 11.117], [-12.248, 2.942, 11.117], [-8.135, 2.632, 11.117], [-6.168, 0.464, 11.117], [-7.778, 10.684, 11.117], [-5.811, 8.516, 11.117], [-3.844, 6.348, 11.117], [-10.281, 0.774, 11.117], [-8.314, -1.394, 11.117], [-9.923, 8.826, 11.117], [-7.956, 6.658, 11.117], [-5.99, 4.49, 11.117], [-12.069, 6.968, 11.117], [-10.102, 4.8, 11.117], [-14.304, 3.097, 9.031], [-12.337, 0.929, 9.031], [-10.37, -1.239, 9.031], [-3.934, 4.336, 9.031], [-1.967, 2.168, 9.031], [0.0, 0.0, 9.031], [-14.125, 7.123, 9.031], [-12.158, 4.955, 9.031], [-8.046, 4.645, 9.031], [-6.079, 2.478, 9.031], [-4.112, 0.31, 9.031], [-5.722, 10.529, 9.031], [-3.755, 8.362, 9.031], [-10.191, 2.787, 9.031], [-8.225, 0.619, 9.031], [-6.258, -1.548, 9.031], [-7.867, 8.671, 9.031], [-5.9, 6.503, 9.031], [-11.979, 8.981, 9.031], [-10.013, 6.813, 9.031], [-14.214, 5.11, 7.0], [-12.248, 2.942, 7.0], [-10.281, 0.774, 7.0], [-3.844, 6.348, 7.0], [-1.877, 4.181, 7.0], [-12.426, -1.084, 7.0], [-14.036, 9.136, 7.0], [-12.069, 6.968, 7.0], [-7.956, 6.658, 7.0], [-5.99, 4.49, 7.0], [-4.023, 2.323, 7.0], [-2.056, 0.155, 7.0], [-3.665, 10.374, 7.0], [-10.102, 4.8, 7.0], [-8.135, 2.632, 7.0], [-6.168, 0.464, 7.0], [-7.778, 10.684, 7.0], [-5.811, 8.516, 7.0], [-8.314, -1.394, 7.0], [-9.923, 8.826, 7.0]]}, "structure_after_dft": {"cell_A": [[-3.576, 12.387, 0.0], [-12.516, -3.097, 0.0], [0.0, 0.0, 31.684]], "symbols": ["Ga", "Ga", "S", "S", "Ga", "Ga", "S", "S", "Ga", "Ga", "S", "S", "Ga", "Ga", "S", "S", "Ga", "Ga", "S", "S", "Ga", "Ga", "S", "S", "Ga", "Ga", "S", "S", "Ga", "Ga", "S", "S", "Ga", "Ga", "S", "S", "Ga", "Ga", "S", "S", "Ga", "Ga", "S", "S", "Ga", "Ga", "S", "S", "Ga", "Ga", "S", "S", "Ga", "Ga", "S", "S", "Ga", "Ga", "S", "S", "Ag", "Ag", "Ag", "Ag", "Ag", "Ag", "Ag", "Ag", "Ag", "Ag", "Ag", "Ag", "Ag", "Ag", "Ag", "Ag", "Ag", "Ag", "Ag", "Ag", "Ag", "Ag", "Ag", "Ag", "Ag", "Ag", "Ag", "Ag", "Ag", "Ag", "Ag", "Ag", "Ag", "Ag", "Ag", "Ag", "Ag", "Ag", "Ag", "Ag", "Ag", "Ag", "Ag", "Ag", "Ag", "Ag", "Ag", "Ag", "Ag", "Ag", "Ag", "Ag", "Ag", "Ag", "Ag", "Ag", "Ag", "Ag", "Ag", "Ag", "Ag", "Ag", "Ag", "Ag", "Ag", "Ag", "Ag", "Ag", "Ag", "Ag", "Ag", "Ag", "Ag", "Ag", "Ag", "Ag", "Ag", "Ag", "Ag", "Ag", "Ag", "Ag", "Ag", "Ag", "Ag", "Ag", "Ag", "Ag", "Ag", "Ag", "Ag", "Ag", "Ag", "Ag", "Ag", "Ag", "Ag", "Ag", "Ag", "Ag", "Ag", "Ag", "Ag", "Ag", "Ag", "Ag", "Ag", "Ag", "Ag", "Ag", "Ag", "Ag", "Ag", "Ag", "Ag", "Ag", "Ag", "Ag", "Ag", "Ag"], "positions_A": [[-14.238, 10.632, 23.542], [-14.236, 10.63, 21.103], [-14.243, 12.699, 24.611], [-14.243, 12.693, 20.009], [-16.029, 13.736, 23.54], [-16.025, 13.739, 21.104], [-16.024, 15.797, 24.622], [-16.021, 15.812, 20.005], [-17.807, 16.836, 23.546], [-17.799, 16.84, 21.112], [-17.808, 18.898, 24.622], [-17.808, 18.91, 20.01], [-10.661, 10.635, 23.545], [-10.662, 10.636, 21.108], [-10.667, 12.699, 24.619], [-10.684, 12.702, 20.008], [-12.453, 13.734, 23.545], [-12.461, 13.74, 21.111], [-12.448, 15.797, 24.62], [-12.454, 15.805, 20.006], [-14.236, 16.832, 23.551], [-14.232, 16.837, 21.114], [-14.23, 18.897, 24.621], [-14.217, 18.901, 20.008], [-16.019, 19.927, 23.546], [-16.012, 19.926, 21.112], [-16.026, 21.992, 24.619], [-16.016, 21.979, 20.005], [-7.085, 10.638, 23.549], [-7.09, 10.64, 21.115], [-7.091, 12.703, 24.62], [-7.109, 12.7, 20.008], [-8.88, 13.732, 23.544], [-8.892, 13.732, 21.109], [-8.873, 15.796, 24.616], [-8.88, 15.789, 20.002], [-10.66, 16.828, 23.543], [-10.657, 16.832, 21.108], [-10.654, 18.893, 24.617], [-10.639, 18.896, 20.01], [-12.44, 19.929, 23.546], [-12.432, 19.931, 21.113], [-12.449, 21.992, 24.621], [-12.443, 21.993, 20.009], [-3.507, 10.636, 23.548], [-3.51, 10.637, 21.114], [-3.512, 12.702, 24.618], [-3.516, 12.692, 20.008], [-5.302, 13.728, 23.542], [-5.309, 13.726, 21.106], [-5.3, 15.796, 24.61], [-5.298, 15.784, 20.007], [-7.088, 16.828, 23.535], [-7.085, 16.829, 21.099], [-7.082, 18.893, 24.61], [-7.071, 18.905, 20.015], [-8.869, 19.931, 23.542], [-8.864, 19.936, 21.111], [-8.872, 21.992, 24.622], [-8.876, 22.008, 20.01], [-5.703, 10.504, 17.259], [-3.756, 8.34, 17.234], [-1.792, 6.185, 17.243], [-7.88, 8.672, 17.242], [-5.926, 6.504, 17.256], [-3.946, 4.349, 17.23], [-1.967, 2.197, 17.246], [0.001, 0.012, 17.271], [-11.996, 9.001, 17.263], [-10.039, 6.81, 17.268], [-8.061, 4.644, 17.239], [-6.071, 2.488, 17.248], [-4.086, 0.304, 17.268], [-14.128, 7.104, 17.269], [-12.164, 4.933, 17.24], [-10.177, 2.776, 17.244], [-8.194, 0.61, 17.254], [-6.241, -1.552, 17.234], [-12.33, 0.936, 17.231], [-10.369, -1.214, 17.231], [-2.056, 0.155, 15.238], [-3.665, 10.374, 15.238], [-14.214, 5.11, 15.238], [-7.778, 10.684, 15.238], [-5.811, 8.516, 15.238], [-3.844, 6.348, 15.238], [-1.877, 4.181, 15.238], [-12.426, -1.084, 15.238], [-8.314, -1.394, 15.238], [-9.923, 8.826, 15.238], [-7.956, 6.658, 15.238], [-5.99, 4.49, 15.238], [-4.023, 2.323, 15.238], [-14.036, 9.136, 15.238], [-12.069, 6.968, 15.238], [-10.102, 4.8, 15.238], [-8.135, 2.632, 15.238], [-6.168, 0.464, 15.238], [-12.248, 2.942, 15.238], [-10.281, 0.774, 15.238], [-1.967, 2.168, 13.187], [0.0, 0.0, 13.187], [-14.125, 7.123, 13.187], [-4.112, 0.31, 13.187], [-5.722, 10.529, 13.187], [-3.755, 8.362, 13.187], [-1.788, 6.194, 13.187], [-12.337, 0.929, 13.187], [-8.225, 0.619, 13.187], [-6.258, -1.548, 13.187], [-7.867, 8.671, 13.187], [-5.9, 6.503, 13.187], [-3.934, 4.336, 13.187], [-10.37, -1.239, 13.187], [-11.979, 8.981, 13.187], [-10.013, 6.813, 13.187], [-8.046, 4.645, 13.187], [-6.079, 2.478, 13.187], [-12.158, 4.955, 13.187], [-10.191, 2.787, 13.187], [-1.877, 4.181, 11.145], [-12.426, -1.084, 11.145], [-14.036, 9.136, 11.145], [-4.023, 2.323, 11.145], [-2.056, 0.155, 11.145], [-3.665, 10.374, 11.145], [-14.214, 5.11, 11.145], [-12.248, 2.942, 11.145], [-8.135, 2.632, 11.145], [-6.168, 0.464, 11.145], [-7.778, 10.684, 11.145], [-5.811, 8.516, 11.145], [-3.844, 6.348, 11.145], [-10.281, 0.774, 11.145], [-8.314, -1.394, 11.145], [-9.923, 8.826, 11.145], [-7.956, 6.658, 11.145], [-5.99, 4.49, 11.145], [-12.069, 6.968, 11.145], [-10.102, 4.8, 11.145], [-14.304, 3.097, 9.099], [-12.337, 0.929, 9.099], [-10.37, -1.239, 9.099], [-3.934, 4.336, 9.099], [-1.967, 2.168, 9.099], [0.0, 0.0, 9.099], [-14.125, 7.123, 9.099], [-12.158, 4.955, 9.099], [-8.046, 4.645, 9.099], [-6.079, 2.478, 9.099], [-4.112, 0.31, 9.099], [-5.722, 10.529, 9.099], [-3.755, 8.362, 9.099], [-10.191, 2.787, 9.099], [-8.225, 0.619, 9.099], [-6.258, -1.548, 9.099], [-7.867, 8.671, 9.099], [-5.9, 6.503, 9.099], [-11.979, 8.981, 9.099], [-10.013, 6.813, 9.099], [-14.214, 5.11, 7.089], [-12.248, 2.942, 7.089], [-10.281, 0.774, 7.089], [-3.844, 6.348, 7.089], [-1.877, 4.181, 7.089], [-12.426, -1.084, 7.089], [-14.036, 9.136, 7.089], [-12.069, 6.968, 7.089], [-7.956, 6.658, 7.089], [-5.99, 4.49, 7.089], [-4.023, 2.323, 7.089], [-2.056, 0.155, 7.089], [-3.665, 10.374, 7.089], [-10.102, 4.8, 7.089], [-8.135, 2.632, 7.089], [-6.168, 0.464, 7.089], [-7.778, 10.684, 7.089], [-5.811, 8.516, 7.089], [-8.314, -1.394, 7.089], [-9.923, 8.826, 7.089]]}}], "run_times": ["starting structure from the learned potential PET-MAD, 2 runs (160 to 180 atoms): 191 to 237 s each on 16 vCPUs (AMD EPYC, Intel Xeon).", "r²SCAN+rVV10 relaxation in our DFT code, 3 runs (160 to 180 atoms): 859 to 5,568 s each on 60 vCPUs (AMD EPYC, Intel Xeon).", "r²SCAN+rVV10 single point in our DFT code, 2 runs (160 to 180 atoms): 250 to 320 s each on 60 vCPUs (AMD EPYC, Intel Xeon).", "r²SCAN+rVV10 single points on the whole and its two parts in our DFT code, 2 runs (160 to 180 atoms): 457 to 808 s each on 60 vCPUs (Intel Xeon)."]}